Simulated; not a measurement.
{"material": "amorphous Mg₀.₆B₀.₄O₁.₂ on Si", "family": "amorphous insulators on silicon, germanium and other cubic channels", "design": {"channel": "Si", "host": "Mg", "guest": "B", "share": 0.4, "nitrogen": 0}, "what": "one periodic stack of amorphous Mg₀.₆B₀.₄O₁.₂ and Si(001), with two interfaces", "formula": "Mg39B26O94Si88", "method": "A stack is periodic, with two abrupt interfaces on Si(001), and has no native oxide, interlayer, hydrogen or fixed charge. The insulator has just enough extra anions to take the electrons of the faces' cut bonds. The insulator was melted and quenched between the faces by the learned potential PET-MAD, with every mass set to 25 u, under restraints that keep the channel whole, its back bonds free of anions, the anions apart and the film unpolarised. Then r²SCAN relaxed it for up to about eight steps at one k-point, with the channel's inner planes held, and lined up the two sides by the potentials at their atoms. The insulator's edges are medians over 6 cells of the glass alone, which PET-MAD quenched and r²SCAN relaxed. They are from PBE0 with 1/ε∞ of exact exchange, in one snapshot of PET-MAD's zero-point and 300 K vibrations. The channel's edges are HSE06's at r²SCAN's lattice, with the valence edge raised as spin–orbit coupling raises r²SCAN's. The code is our DFT code, but for the channel's lattice and spin–orbit shift and the glass's ε∞, which are VASP's.", "check_against_measurements": {"summary": "This method failed its check, against internal photoemission from one group on 12 channels and photoemission from seven groups on silicon. Between channels, a change in the insulator's conduction edge over the channel's valence edge was 0.68 eV off (root mean square), where 0.5 was allowed and predicting no change gives 0.70. A change of insulator was 0.69 eV off for electrons, against 0.64, and 0.87 for holes, against 0.92. Without silica, both were about twice as far off as predicting no change. Against internal photoemission, the conduction edges of insulators other than silica lay 0.5 eV too low on silicon, on average, and 0.5 eV too high on germanium. Barriers for holes were 0.7 eV too high on average, and Al₂O₃'s and HfO₂'s on silicon 0.9 to 2.3 eV too high. Nine of the alloy channels weren't compared, SiGe among them. The channel's gap, which the barrier for electrons subtracts, is unchecked, as are the density, the permittivity and the bonds.", "properties": {}}, "caveats": ["The potential feels no long-range field, and it sets where the ions near the interface end up, and so the interface's dipole. Melting eight pairs again in r²SCAN moved their mean barriers by up to 0.7 eV, and the standard errors leave that out.", "A stack has a gap if r²SCAN gives it over 0.3 eV at its one k-point. The others are averaged in, and the mean is unsound if they are the majority.", "By our own rule, a cell is partly crystallised if its cations' strongest Bragg peak is over half a perfect crystal's. Glassy ones have 0.15 to 0.4 of it, and some lie between.", "The hybrid's gaps of these glasses can miss those of real films by about 2 eV either way. Silica's is 9.9 eV against a measured 8.9 (Afanas'ev and Stesmans, 2000)."], "against_photoemission": "This very pair wasn't compared. In the check's MgO on Si, the insulator's conduction edge over the channel's valence edge is 0.80 eV below one group's measured value, and the barrier for holes is 0.31 eV above what follows from that group's gap of the insulator. This design may miss by another amount.", "this_stack": {"electron_barrier_ev": 2.014, "hole_barrier_ev": 4.366, "r2scan_gap_at_one_k_point_ev": 1.25}, "mean_of_all_stacks": {"electron_barrier_ev": 1.931, "hole_barrier_ev": 4.452, "percent_with_a_gap": 100.0}, "partly_crystallised": false, "strongest_bragg_peak_of_the_cations": 0.161, "mean_atom_of_the_channel_faces": {"bonds_to_insulator_anions": 2.062, "bonds_to_insulator_cations": 0.062, "bonds_along_the_face": 0.0, "share_with_under_four_bonds": 0.0}, "largest_force_left_ev_angstrom": 0.095, "quench_ps": 13.8, "structure_from_learned_potential": {"lattice_angstrom": [[10.88, 0.0, 0.0], [0.0, 10.88, 0.0], [0.0, 0.0, 31.521]], "sites_fractional": [["Si", 0.023, 0.0304, 0.4307], ["Si", 0.2341, 0.232, 0.4313], ["Si", 0.9933, 0.4813, 0.4344], ["Si", 0.2796, 0.7737, 0.4402], ["Si", 0.4874, 0.9856, 0.436], ["Si", 0.7778, 0.279, 0.4253], ["Si", 0.5291, 0.5199, 0.4328], ["Si", 0.7277, 0.7384, 0.4292], ["Si", 0.1293, 0.3759, 0.3886], ["Si", 0.3783, 0.1231, 0.3903], ["Si", 0.1318, 0.8749, 0.3933], ["Si", 0.3765, 0.6282, 0.3934], ["Si", 0.6278, 0.3817, 0.3862], ["Si", 0.8796, 0.1278, 0.3862], ["Si", 0.6197, 0.8787, 0.3882], ["Si", 0.8824, 0.6285, 0.3916], ["Si", 0.0043, 0.2541, 0.3441], ["Si", 0.252, 0.9994, 0.3466], ["Si", 0.0041, 0.754, 0.3477], ["Si", 0.2539, 0.5035, 0.3472], ["Si", 0.5002, 0.2502, 0.3463], ["Si", 0.7504, 0.0001, 0.3456], ["Si", 0.4978, 0.7491, 0.3459], ["Si", 0.7563, 0.5069, 0.3451], ["Si", 0.125, 0.125, 0.302], ["Si", 0.375, 0.375, 0.302], ["Si", 0.125, 0.625, 0.302], ["Si", 0.375, 0.875, 0.302], ["Si", 0.625, 0.125, 0.302], ["Si", 0.875, 0.375, 0.302], ["Si", 0.625, 0.625, 0.302], ["Si", 0.875, 0.875, 0.302], ["Si", 0.0, 0.0, 0.2589], ["Si", 0.25, 0.25, 0.2589], ["Si", 0.0, 0.5, 0.2589], ["Si", 0.25, 0.75, 0.2589], ["Si", 0.5, 0.0, 0.2589], ["Si", 0.75, 0.25, 0.2589], ["Si", 0.5, 0.5, 0.2589], ["Si", 0.75, 0.75, 0.2589], ["Si", 0.125, 0.375, 0.2157], ["Si", 0.375, 0.125, 0.2157], ["Si", 0.125, 0.875, 0.2157], ["Si", 0.375, 0.625, 0.2157], ["Si", 0.625, 0.375, 0.2157], ["Si", 0.875, 0.125, 0.2157], ["Si", 0.625, 0.875, 0.2157], ["Si", 0.875, 0.625, 0.2157], ["Si", 0.0, 0.25, 0.1726], ["Si", 0.25, 0.0, 0.1726], ["Si", 0.0, 0.75, 0.1726], ["Si", 0.25, 0.5, 0.1726], ["Si", 0.5, 0.25, 0.1726], ["Si", 0.75, 0.0, 0.1726], ["Si", 0.5, 0.75, 0.1726], ["Si", 0.75, 0.5, 0.1726], ["Si", 0.125, 0.125, 0.1294], ["Si", 0.375, 0.375, 0.1294], ["Si", 0.125, 0.625, 0.1294], ["Si", 0.375, 0.875, 0.1294], ["Si", 0.625, 0.125, 0.1294], ["Si", 0.875, 0.375, 0.1294], ["Si", 0.625, 0.625, 0.1294], ["Si", 0.875, 0.875, 0.1294], ["Si", 0.9982, 0.0018, 0.0858], ["Si", 0.2513, 0.2495, 0.0857], ["Si", 0.0073, 0.4954, 0.0855], ["Si", 0.2524, 0.7472, 0.0849], ["Si", 0.4987, 0.9997, 0.0851], ["Si", 0.7514, 0.246, 0.085], ["Si", 0.5039, 0.4987, 0.0845], ["Si", 0.7517, 0.7459, 0.0878], ["Si", 0.1325, 0.3732, 0.0396], ["Si", 0.372, 0.1242, 0.0413], ["Si", 0.1232, 0.8732, 0.0441], ["Si", 0.3798, 0.6252, 0.0403], ["Si", 0.627, 0.3671, 0.0408], ["Si", 0.8772, 0.1262, 0.0398], ["Si", 0.6323, 0.8739, 0.0453], ["Si", 0.8734, 0.6158, 0.0453], ["Si", 0.0124, 0.243, 0.996], ["Si", 0.2194, 0.0208, 0.0002], ["Si", 0.9697, 0.7678, 0.0058], ["Si", 0.2793, 0.4806, 0.9959], ["Si", 0.4803, 0.264, 0.9974], ["Si", 0.7669, 0.9796, 0.9988], ["Si", 0.5287, 0.7356, 0.0013], ["Si", 0.7884, 0.4596, 0.0019], ["O", 0.9142, 0.0652, 0.6388], ["O", 0.5285, 0.2721, 0.7599], ["O", 0.0417, 0.5172, 0.481], ["O", 0.7825, 0.3807, 0.5223], ["B", 0.696, 0.2596, 0.6636], ["B", 0.8331, 0.1474, 0.8832], ["Mg", 0.6465, 0.8695, 0.9233], ["O", 0.2964, 0.4242, 0.5495], ["B", 0.1076, 0.2722, 0.7341], ["Mg", 0.1892, 0.5756, 0.5219], ["O", 0.9082, 0.0237, 0.712], ["Mg", 0.5969, 0.7065, 0.7998], ["O", 0.823, 0.2748, 0.8873], ["O", 0.7029, 0.0108, 0.954], ["O", 0.7824, 0.1819, 0.6876], ["Mg", 0.7309, 0.0151, 0.4991], ["O", 0.3486, 0.3376, 0.829], ["O", 0.7243, 0.0992, 0.8664], ["Mg", 0.5824, 0.1175, 0.9084], ["O", 0.1141, 0.9468, 0.5279], ["O", 0.8704, 0.8698, 0.9882], ["O", 0.6052, 0.582, 0.564], ["Mg", 0.2845, 0.8328, 0.5466], ["B", 0.1037, 0.2777, 0.9044], ["Mg", 0.4148, 0.3378, 0.5108], ["Mg", 0.8508, 0.1829, 0.5913], ["O", 0.1409, 0.1372, 0.568], ["B", 0.774, 0.2602, 0.5109], ["O", 0.2439, 0.5225, 0.9466], ["O", 0.2244, 0.2164, 0.7391], ["B", 0.5535, 0.0685, 0.646], ["O", 0.8013, 0.5658, 0.5994], ["O", 0.0069, 0.243, 0.7536], ["O", 0.3638, 0.823, 0.8631], ["O", 0.7663, 0.8376, 0.8702], ["Mg", 0.4385, 0.6387, 0.5875], ["O", 0.694, 0.6904, 0.9154], ["Mg", 0.2121, 0.4415, 0.8468], ["O", 0.3848, 0.4154, 0.7086], ["O", 0.2173, 0.1353, 0.6585], ["Mg", 0.3535, 0.3255, 0.7654], ["O", 0.2689, 0.6703, 0.5704], ["Mg", 0.5443, 0.951, 0.7303], ["O", 0.956, 0.5016, 0.6773], ["Mg", 0.5608, 0.3214, 0.6032], ["O", 0.7292, 0.2224, 0.4706], ["O", 0.8813, 0.3795, 0.4393], ["O", 0.4715, 0.0487, 0.6138], ["O", 0.7737, 0.821, 0.4723], ["O", 0.7722, 0.5087, 0.9492], ["Mg", 0.2954, 0.7884, 0.7034], ["O", 0.7077, 0.6387, 0.841], ["Mg", 0.9115, 0.3883, 0.922], ["O", 0.2297, 0.6756, 0.7443], ["O", 0.2176, 0.7371, 0.9311], ["B", 0.1683, 0.8696, 0.6357], ["O", 0.6465, 0.7956, 0.7427], ["O", 0.3106, 0.0253, 0.5399], ["Mg", 0.8705, 0.1361, 0.7645], ["B", 0.2316, 0.6123, 0.9168], ["O", 0.8132, 0.6406, 0.5118], ["O", 0.5142, 0.9537, 0.8901], ["O", 0.3965, 0.7118, 0.6583], ["O", 0.2027, 0.4792, 0.7846], ["O", 0.0468, 0.8462, 0.9045], ["O", 0.5546, 0.0314, 0.479], ["Mg", 0.2403, 0.0456, 0.7093], ["B", 0.2309, 0.1003, 0.8618], ["O", 0.222, 0.6011, 0.8747], ["O", 0.9095, 0.6948, 0.7604], ["B", 0.6946, 0.6086, 0.9479], ["O", 0.5303, 0.2074, 0.9554], ["O", 0.6204, 0.0684, 0.7671], ["O", 0.8555, 0.9656, 0.7963], ["O", 0.7321, 0.2438, 0.7864], ["B", 0.0043, 0.9188, 0.5089], ["B", 0.7309, 0.7172, 0.8717], ["O", 0.2501, 0.9772, 0.952], ["O", 0.9427, 0.8154, 0.5215], ["O", 0.6285, 0.6274, 0.984], ["Mg", 0.0689, 0.163, 0.6291], ["O", 0.1568, 0.8934, 0.68], ["Mg", 0.3521, 0.5421, 0.6672], ["B", 0.3343, 0.4036, 0.5904], ["Mg", 0.6989, 0.8025, 0.657], ["Mg", 0.0895, 0.0323, 0.92], ["Mg", 0.1232, 0.6372, 0.6062], ["O", 0.9321, 0.0752, 0.8901], ["O", 0.9548, 0.9894, 0.4766], ["Mg", 0.3651, 0.8712, 0.925], ["O", 0.1824, 0.1834, 0.8934], ["O", 0.6353, 0.6273, 0.4475], ["B", 0.4074, 0.2393, 0.8467], ["O", 0.0704, 0.8067, 0.6196], ["O", 0.5998, 0.9602, 0.6651], ["O", 0.4859, 0.8153, 0.5756], ["Mg", 0.8471, 0.4185, 0.6336], ["B", 0.2181, 0.5766, 0.7639], ["Mg", 0.8564, 0.6295, 0.6995], ["O", 0.8034, 0.1576, 0.5339], ["O", 0.8962, 0.3631, 0.9871], ["Mg", 0.3048, 0.1133, 0.6044], ["Mg", 0.4281, 0.8774, 0.6348], ["O", 0.693, 0.762, 0.5948], ["O", 0.1669, 0.5382, 0.659], ["O", 0.6723, 0.6432, 0.6875], ["B", 0.9746, 0.7268, 0.7915], ["O", 0.5727, 0.1876, 0.6589], ["O", 0.2624, 0.9129, 0.612], ["Mg", 0.6649, 0.5242, 0.5087], ["O", 0.384, 0.8811, 0.4488], ["B", 0.864, 0.093, 0.6791], ["O", 0.979, 0.301, 0.6075], ["B", 0.4705, 0.8836, 0.8558], ["Mg", 0.2779, 0.2956, 0.6781], ["Mg", 0.4981, 0.064, 0.5422], ["Mg", 0.8299, 0.8755, 0.7424], ["O", 0.1269, 0.1303, 0.4451], ["O", 0.2416, 0.7262, 0.4867], ["O", 0.6507, 0.9422, 0.5515], ["O", 0.1009, 0.1091, 0.9884], ["Mg", 0.9775, 0.8995, 0.6647], ["O", 0.0386, 0.2687, 0.9422], ["Mg", 0.6877, 0.9796, 0.8211], ["B", 0.627, 0.6744, 0.7259], ["O", 0.1677, 0.9956, 0.8576], ["B", 0.0772, 0.4709, 0.679], ["O", 0.378, 0.9385, 0.7151], ["O", 0.5229, 0.2393, 0.8619], ["O", 0.2941, 0.2887, 0.4721], ["B", 0.8437, 0.7556, 0.5027], ["O", 0.5128, 0.4611, 0.4799], ["O", 0.2718, 0.3167, 0.6135], ["O", 0.3433, 0.1258, 0.8455], ["B", 0.187, 0.0461, 0.543], ["O", 0.428, 0.4653, 0.6115], ["O", 0.5729, 0.5909, 0.7524], ["O", 0.0655, 0.5177, 0.5654], ["O", 0.5423, 0.8657, 0.8208], ["B", 0.6087, 0.842, 0.5715], ["O", 0.6822, 0.3774, 0.6805], ["O", 0.4954, 0.8073, 0.9582], ["O", 0.8529, 0.8005, 0.6854], ["B", 0.0901, 0.7668, 0.9331], ["Mg", 0.1228, 0.3495, 0.5734], ["O", 0.0773, 0.3778, 0.8814], ["O", 0.3804, 0.3738, 0.9871], ["Mg", 0.1886, 0.8062, 0.8581], ["Mg", 0.5645, 0.4205, 0.723], ["O", 0.0236, 0.702, 0.9622], ["B", 0.7032, 0.6286, 0.5861], ["Mg", 0.9165, 0.5095, 0.5348], ["O", 0.4978, 0.2416, 0.5532], ["O", 0.0387, 0.7656, 0.822], ["Mg", 0.9279, 0.9206, 0.8546], ["B", 0.6236, 0.1956, 0.7698], ["O", 0.1173, 0.3635, 0.7001], ["Mg", 0.6887, 0.277, 0.8446], ["O", 0.7298, 0.2786, 0.6184]]}, "structure_after_r2scan": {"lattice_angstrom": [[10.88, 0.0, 0.0], [0.0, 10.88, 0.0], [0.0, 0.0, 31.521]], "sites_fractional": [["Si", 0.0214, 0.0312, 0.4297], ["Si", 0.2294, 0.2316, 0.43], ["Si", 0.9927, 0.4824, 0.4295], ["Si", 0.2755, 0.775, 0.4392], ["Si", 0.4831, 0.9852, 0.4353], ["Si", 0.7785, 0.2824, 0.4243], ["Si", 0.5271, 0.5189, 0.4327], ["Si", 0.7254, 0.7368, 0.4292], ["Si", 0.128, 0.3738, 0.3864], ["Si", 0.3763, 0.1238, 0.3904], ["Si", 0.1297, 0.8758, 0.3929], ["Si", 0.374, 0.6277, 0.3939], ["Si", 0.6261, 0.3823, 0.3861], ["Si", 0.8776, 0.1286, 0.386], ["Si", 0.6185, 0.8789, 0.3886], ["Si", 0.8797, 0.6308, 0.3905], ["Si", 0.0026, 0.2524, 0.3431], ["Si", 0.2517, 0.9995, 0.3462], ["Si", 0.0038, 0.7547, 0.3469], ["Si", 0.254, 0.5033, 0.3464], ["Si", 0.4993, 0.2494, 0.346], ["Si", 0.7494, 0.9995, 0.3454], ["Si", 0.4971, 0.7479, 0.346], ["Si", 0.7548, 0.5065, 0.3447], ["Si", 0.125, 0.125, 0.302], ["Si", 0.375, 0.375, 0.302], ["Si", 0.125, 0.625, 0.302], ["Si", 0.375, 0.875, 0.302], ["Si", 0.625, 0.125, 0.302], ["Si", 0.875, 0.375, 0.302], ["Si", 0.625, 0.625, 0.302], ["Si", 0.875, 0.875, 0.302], ["Si", 0.0, 0.0, 0.2589], ["Si", 0.25, 0.25, 0.2589], ["Si", 0.0, 0.5, 0.2589], ["Si", 0.25, 0.75, 0.2589], ["Si", 0.5, 0.0, 0.2589], ["Si", 0.75, 0.25, 0.2589], ["Si", 0.5, 0.5, 0.2589], ["Si", 0.75, 0.75, 0.2589], ["Si", 0.125, 0.375, 0.2157], ["Si", 0.375, 0.125, 0.2157], ["Si", 0.125, 0.875, 0.2157], ["Si", 0.375, 0.625, 0.2157], ["Si", 0.625, 0.375, 0.2157], ["Si", 0.875, 0.125, 0.2157], ["Si", 0.625, 0.875, 0.2157], ["Si", 0.875, 0.625, 0.2157], ["Si", 0.0, 0.25, 0.1726], ["Si", 0.25, 0.0, 0.1726], ["Si", 0.0, 0.75, 0.1726], ["Si", 0.25, 0.5, 0.1726], ["Si", 0.5, 0.25, 0.1726], ["Si", 0.75, 0.0, 0.1726], ["Si", 0.5, 0.75, 0.1726], ["Si", 0.75, 0.5, 0.1726], ["Si", 0.125, 0.125, 0.1294], ["Si", 0.375, 0.375, 0.1294], ["Si", 0.125, 0.625, 0.1294], ["Si", 0.375, 0.875, 0.1294], ["Si", 0.625, 0.125, 0.1294], ["Si", 0.875, 0.375, 0.1294], ["Si", 0.625, 0.625, 0.1294], ["Si", 0.875, 0.875, 0.1294], ["Si", 0.996, 0.0034, 0.0862], ["Si", 0.2496, 0.2513, 0.0859], ["Si", 0.0053, 0.4971, 0.086], ["Si", 0.2497, 0.7497, 0.0853], ["Si", 0.4959, 0.002, 0.0853], ["Si", 0.749, 0.2478, 0.0854], ["Si", 0.5012, 0.5009, 0.085], ["Si", 0.7491, 0.7481, 0.0881], ["Si", 0.1295, 0.3759, 0.0402], ["Si", 0.3682, 0.126, 0.041], ["Si", 0.1195, 0.8748, 0.0442], ["Si", 0.3748, 0.6269, 0.0407], ["Si", 0.6217, 0.3687, 0.0416], ["Si", 0.8741, 0.1277, 0.0403], ["Si", 0.6285, 0.8762, 0.0457], ["Si", 0.8704, 0.6172, 0.0459], ["Si", 0.0086, 0.2475, 0.9971], ["Si", 0.2126, 0.0245, 0.0007], ["Si", 0.9652, 0.7691, 0.0067], ["Si", 0.2753, 0.4814, 0.9966], ["Si", 0.4764, 0.2669, 0.9977], ["Si", 0.7637, 0.981, 0.9996], ["Si", 0.5239, 0.7377, 0.0026], ["Si", 0.7827, 0.461, 0.0037], ["O", 0.9042, 0.0506, 0.6364], ["O", 0.5192, 0.2734, 0.7592], ["O", 0.0465, 0.5211, 0.4755], ["O", 0.7739, 0.3738, 0.5224], ["B", 0.6788, 0.2613, 0.6601], ["B", 0.8272, 0.1506, 0.8833], ["Mg", 0.6432, 0.8699, 0.9244], ["O", 0.2864, 0.432, 0.5469], ["B", 0.0975, 0.2638, 0.7314], ["Mg", 0.1801, 0.5753, 0.5195], ["O", 0.8789, 0.0117, 0.7095], ["Mg", 0.5973, 0.7022, 0.7997], ["O", 0.8142, 0.2775, 0.8879], ["O", 0.7001, 0.0127, 0.9546], ["O", 0.7772, 0.1845, 0.681], ["Mg", 0.7206, 0.0035, 0.4981], ["O", 0.3424, 0.3388, 0.8278], ["O", 0.7203, 0.0996, 0.8658], ["Mg", 0.5788, 0.1204, 0.9087], ["O", 0.1097, 0.95, 0.5277], ["O", 0.8663, 0.8706, 0.9887], ["O", 0.6057, 0.5531, 0.5674], ["Mg", 0.2685, 0.8315, 0.5451], ["B", 0.0985, 0.284, 0.9055], ["Mg", 0.4026, 0.3418, 0.5096], ["Mg", 0.8299, 0.1683, 0.5916], ["O", 0.1481, 0.1477, 0.5622], ["B", 0.7626, 0.2533, 0.5099], ["O", 0.2348, 0.5256, 0.9481], ["O", 0.2164, 0.2098, 0.7351], ["B", 0.5434, 0.0713, 0.6447], ["O", 0.778, 0.5688, 0.6145], ["O", 0.9988, 0.2267, 0.7507], ["O", 0.3594, 0.8248, 0.8646], ["O", 0.7637, 0.835, 0.8729], ["Mg", 0.4051, 0.6524, 0.5933], ["O", 0.6804, 0.6865, 0.9154], ["Mg", 0.2034, 0.441, 0.8456], ["O", 0.3721, 0.4145, 0.7078], ["O", 0.2221, 0.1378, 0.651], ["Mg", 0.3428, 0.3217, 0.764], ["O", 0.2432, 0.6694, 0.5691], ["Mg", 0.531, 0.9526, 0.7269], ["O", 0.9398, 0.4863, 0.6738], ["Mg", 0.5651, 0.3688, 0.5928], ["O", 0.7266, 0.2218, 0.4687], ["O", 0.8808, 0.3831, 0.4413], ["O", 0.4623, 0.0498, 0.6121], ["O", 0.7698, 0.8151, 0.4739], ["O", 0.7663, 0.5105, 0.9509], ["Mg", 0.2737, 0.7877, 0.7004], ["O", 0.7089, 0.638, 0.8413], ["Mg", 0.9017, 0.3915, 0.9231], ["O", 0.2365, 0.674, 0.7446], ["O", 0.2105, 0.7392, 0.9293], ["B", 0.1456, 0.8629, 0.6322], ["O", 0.6285, 0.7945, 0.7413], ["O", 0.3109, 0.0215, 0.5367], ["Mg", 0.8601, 0.1246, 0.7628], ["B", 0.2245, 0.612, 0.9169], ["O", 0.813, 0.6348, 0.5136], ["O", 0.5125, 0.9546, 0.8905], ["O", 0.3688, 0.7136, 0.6542], ["O", 0.1936, 0.4768, 0.783], ["O", 0.0387, 0.8545, 0.9081], ["O", 0.5487, 0.0334, 0.4787], ["Mg", 0.2314, 0.0462, 0.7021], ["B", 0.2294, 0.107, 0.8657], ["O", 0.2179, 0.5965, 0.8751], ["O", 0.9117, 0.7114, 0.7636], ["B", 0.6864, 0.6087, 0.9489], ["O", 0.5287, 0.2114, 0.9557], ["O", 0.599, 0.0658, 0.767], ["O", 0.8423, 0.9606, 0.7955], ["O", 0.7229, 0.2345, 0.7849], ["B", 0.003, 0.9168, 0.5077], ["B", 0.7263, 0.7151, 0.8729], ["O", 0.2469, 0.9789, 0.9531], ["O", 0.9436, 0.8114, 0.5208], ["O", 0.6216, 0.6281, 0.9852], ["Mg", 0.0679, 0.1389, 0.6217], ["O", 0.1362, 0.8953, 0.6768], ["Mg", 0.3348, 0.5433, 0.6681], ["B", 0.3187, 0.4174, 0.5886], ["Mg", 0.6754, 0.807, 0.6558], ["Mg", 0.084, 0.0359, 0.9215], ["Mg", 0.0992, 0.6277, 0.604], ["O", 0.9278, 0.081, 0.8905], ["O", 0.9527, 0.9851, 0.4752], ["Mg", 0.3625, 0.8743, 0.9261], ["O", 0.1797, 0.19, 0.8969], ["O", 0.6338, 0.6257, 0.4482], ["B", 0.4045, 0.2452, 0.8473], ["O", 0.047, 0.7956, 0.619], ["O", 0.592, 0.9642, 0.6636], ["O", 0.4673, 0.8121, 0.5738], ["Mg", 0.8488, 0.3985, 0.6281], ["B", 0.2154, 0.5739, 0.7628], ["Mg", 0.8064, 0.6034, 0.6765], ["O", 0.7812, 0.1491, 0.5335], ["O", 0.8864, 0.3607, 0.9887], ["Mg", 0.3227, 0.1609, 0.5964], ["Mg", 0.3997, 0.8909, 0.6359], ["O", 0.6707, 0.7517, 0.594], ["O", 0.1494, 0.5384, 0.6594], ["O", 0.6248, 0.6494, 0.683], ["B", 0.9731, 0.7477, 0.7946], ["O", 0.5615, 0.1873, 0.6599], ["O", 0.2377, 0.904, 0.608], ["Mg", 0.6623, 0.5249, 0.5084], ["O", 0.3808, 0.8809, 0.4486], ["B", 0.8492, 0.0854, 0.6757], ["O", 0.9688, 0.2785, 0.6038], ["B", 0.4678, 0.8815, 0.857], ["Mg", 0.2657, 0.2972, 0.6759], ["Mg", 0.4926, 0.0625, 0.5415], ["Mg", 0.8154, 0.8582, 0.7416], ["O", 0.1227, 0.1315, 0.4456], ["O", 0.2348, 0.7291, 0.4859], ["O", 0.6386, 0.9326, 0.5506], ["O", 0.094, 0.1124, 0.9868], ["Mg", 0.9544, 0.8838, 0.6642], ["O", 0.0364, 0.2836, 0.9441], ["Mg", 0.6767, 0.9817, 0.8202], ["B", 0.6027, 0.6752, 0.7242], ["O", 0.167, 0.0021, 0.8612], ["B", 0.0615, 0.4654, 0.6782], ["O", 0.3687, 0.9357, 0.7051], ["O", 0.5204, 0.2483, 0.8622], ["O", 0.2853, 0.2932, 0.4708], ["B", 0.8431, 0.7505, 0.5036], ["O", 0.5106, 0.4597, 0.4802], ["O", 0.2524, 0.3349, 0.6122], ["O", 0.3417, 0.1315, 0.8493], ["B", 0.19, 0.0487, 0.54], ["O", 0.4109, 0.478, 0.6105], ["O", 0.5645, 0.5874, 0.7524], ["O", 0.0446, 0.5055, 0.5621], ["O", 0.5395, 0.859, 0.8223], ["B", 0.5904, 0.8341, 0.5699], ["O", 0.6703, 0.3792, 0.6782], ["O", 0.4914, 0.8096, 0.9594], ["O", 0.8296, 0.7798, 0.6832], ["B", 0.0842, 0.77, 0.9344], ["Mg", 0.1093, 0.3404, 0.5704], ["O", 0.0678, 0.3768, 0.8796], ["O", 0.3776, 0.377, 0.9862], ["Mg", 0.1839, 0.8151, 0.8614], ["Mg", 0.5522, 0.4188, 0.7212], ["O", 0.0205, 0.7025, 0.9635], ["B", 0.6876, 0.6191, 0.5914], ["Mg", 0.9203, 0.4917, 0.5204], ["O", 0.4683, 0.2459, 0.5573], ["O", 0.0365, 0.786, 0.8256], ["Mg", 0.917, 0.9239, 0.8562], ["B", 0.6109, 0.1924, 0.769], ["O", 0.1059, 0.3602, 0.6996], ["Mg", 0.6855, 0.2783, 0.8431], ["O", 0.7109, 0.2801, 0.6141]]}, "definitions": "The barrier for holes is the channel's valence edge less the insulator's, and that for electrons is the insulator's conduction edge less the channel's. By our own rule, the glass's valence edge passes over one filled level for every 20 anions, which in oxides usually puts it 0.2 to 0.7 eV under the highest, and with nitrogen can put it further. Its conduction edge passes over up to as many empty levels that are spread over fewer than ten atoms.", "run_times": ["r²SCAN and HSE06 on the channel's crystal in our DFT code (8 atoms): 26 s on 16 vCPUs (Intel Xeon).", "melt, quench and vibrations of the glass with PET-MAD, 6 runs (132 atoms): 3,853 to 4,611 s each on 4 vCPUs (AMD EPYC).", "r²SCAN relaxation of the glass in our DFT code, 6 runs (132 atoms): 146 to 517 s each on 16 vCPUs (AMD EPYC, Intel Xeon).", "levels of the glass in our DFT code, once with HSE06 and twice with dielectric-dependent PBE0, 6 runs (132 atoms): 343 to 592 s each on 16 vCPUs (Intel Xeon).", "melt and quench of the insulator on the channel with PET-MAD, 10 runs (247 atoms): 493 to 1,513 s each on 16 vCPUs (AMD EPYC, Intel Xeon).", "r²SCAN relaxation of the stack in our DFT code, 10 runs (247 atoms): 98 to 249 s each on 16 vCPUs (AMD EPYC, Intel Xeon)."]}